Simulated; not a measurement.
{"material": "amorphous Ho₀.₇Ta₀.₃O₁.₈ on GaN", "family": "amorphous insulators on GaN and silicon carbide", "design": {"channel": "GaN", "host": "Ho", "guest": "Ta", "share": 0.3, "nitrogen": 0}, "what": "one periodic stack of amorphous Ho₀.₇Ta₀.₃O₁.₈ and GaN(0001), with two interfaces", "formula": "Ga120Ho25Ta11H18N120O74", "method": "Quenched from the melt with the learned potential PET-MAD, and partly relaxed in r²SCAN (our DFT code) with the channel's inner planes held. The barriers use this stack's line-up, HSE06 edges for the channel, and dielectric-dependent PBE0 edges for the vibrating glass. The channel is two mirrored halves, whose backs are capped with hydrogen and face each other across a gap.", "check_against_measurements": {"summary": "Barriers for holes were compared with 18 photoemission values from three groups, mostly of simple oxides on GaN. A change of insulator within one group's values was 0.63 eV off, against 1.03 eV for predicting no change, but among the metal oxides alone it was hardly better than predicting no change. Barriers for electrons failed the same check (1.6 eV off, no better than no change), and oxynitrides, the interface's own dipole and the other properties are unchecked.", "properties": {"barrier for holes": {"bar": "missed, with an error in a change of 0.63 eV, where 0.5 was allowed and predicting no change gives 1.03", "least_change_taken_as_resolved": "0.65 eV"}}, "failed": {"barrier for electrons": "an error in a change of 1.63 eV, against a bar of 0.50 and 1.60 for predicting no change"}}, "known_limit": "Against 12 measured cases on GaN and SiC, ten of this method's conduction edges were within about 0.8 eV, as often high as low. MgO's was about 3 eV too low, and that of an oxide of Al and Ti 1.5 eV too high. So a change in the barrier for electrons between insulators was no better than predicting none. Where our DFT code holds a lanthanide's 4f shell in the core, it uses pslibrary's PAW files with an added f projector. That projector was set by agreement with VASP, so a repeat in VASP isn't wholly independent.", "caveats": ["The learned potential treated Ho as Y. DFT has Ho with its 4f shell in the core, so the edges leave out any 4f levels.", "By our own rule, a cell is partly crystallised if its cations' strongest Bragg peak is over half a perfect crystal's. Glassy ones have 0.15 to 0.4 of it, and some lie between.", "The hybrid's gaps of these glasses can miss those of real films by about 2 eV either way. Silica's is 9.9 eV against a measured 8.9 (Afanas'ev and Stesmans, 2000), and MgO's barriers on GaN are 2.3 eV for holes and 0.1 for electrons, against a measured 1.2 and 2.8 (Supardan and colleagues, 2019)."], "quench_ps": 13.8, "partly_crystallised": false, "strongest_bragg_peak_of_the_cations": 0.268, "barriers_ev": {"electrons": 2.512, "holes": 0.386}, "r2scan_gap_at_one_k_point_ev": 2.279, "largest_force_left_ev_angstrom": 0.391, "structure_from_learned_potential": {"lattice_angstrom": [[9.567, 5.524, 0.0], [-9.567, 5.524, 0.0], [0.0, 0.0, 46.081]], "sites_fractional": [["Ga", 0.0013, 0.4967, 0.6098], ["Ga", 0.1711, 0.8328, 0.6097], ["Ga", 0.0038, 0.9964, 0.6113], ["Ga", 0.1706, 0.3295, 0.6086], ["Ga", 0.3389, 0.6662, 0.6108], ["Ga", 0.3333, 0.1628, 0.6061], ["Ga", 0.505, 0.4985, 0.6067], ["Ga", 0.6696, 0.8316, 0.6086], ["Ga", 0.5044, 0.9961, 0.6083], ["Ga", 0.6691, 0.3299, 0.6086], ["Ga", 0.8436, 0.6686, 0.6097], ["Ga", 0.8341, 0.1606, 0.607], ["N", 0.169, 0.6631, 0.5967], ["N", 0.3375, 0.9971, 0.5947], ["N", 0.1652, 0.1625, 0.5944], ["N", 0.3367, 0.4991, 0.5952], ["N", 0.5023, 0.8292, 0.5945], ["N", 0.504, 0.331, 0.5943], ["N", 0.6733, 0.6654, 0.5956], ["N", 0.8375, 0.996, 0.5952], ["N", 0.6687, 0.1637, 0.5943], ["N", 0.8366, 0.4987, 0.5956], ["N", 0.0059, 0.8338, 0.5949], ["N", 0.0034, 0.3311, 0.5956], ["Ga", 0.1671, 0.6664, 0.5534], ["Ga", 0.3336, 0.9988, 0.5524], ["Ga", 0.1654, 0.1656, 0.5523], ["Ga", 0.3335, 0.5004, 0.5526], ["Ga", 0.5001, 0.8325, 0.5525], ["Ga", 0.5009, 0.333, 0.552], ["Ga", 0.6683, 0.6671, 0.5527], ["Ga", 0.8343, 0.9991, 0.5526], ["Ga", 0.6665, 0.1661, 0.5522], ["Ga", 0.8339, 0.5002, 0.5528], ["Ga", 0.001, 0.8339, 0.5528], ["Ga", 0.0008, 0.3335, 0.5527], ["N", 0.0, 0.5, 0.5386], ["N", 0.1667, 0.8333, 0.5386], ["N", 0.0, 0.0, 0.5386], ["N", 0.1667, 0.3333, 0.5386], ["N", 0.3333, 0.6667, 0.5386], ["N", 0.3333, 0.1667, 0.5386], ["N", 0.5, 0.5, 0.5386], ["N", 0.6667, 0.8333, 0.5386], ["N", 0.5, 0.0, 0.5386], ["N", 0.6667, 0.3333, 0.5386], ["N", 0.8333, 0.6667, 0.5386], ["N", 0.8333, 0.1667, 0.5386], ["Ga", 0.0, 0.5, 0.4962], ["Ga", 0.1667, 0.8333, 0.4962], ["Ga", 0.0, 0.0, 0.4962], ["Ga", 0.1667, 0.3333, 0.4962], ["Ga", 0.3333, 0.6667, 0.4962], ["Ga", 0.3333, 0.1667, 0.4962], ["Ga", 0.5, 0.5, 0.4962], ["Ga", 0.6667, 0.8333, 0.4962], ["Ga", 0.5, 0.0, 0.4962], ["Ga", 0.6667, 0.3333, 0.4962], ["Ga", 0.8333, 0.6667, 0.4962], ["Ga", 0.8333, 0.1667, 0.4962], ["N", 0.1667, 0.6667, 0.4823], ["N", 0.3333, 1.0, 0.4823], ["N", 0.1667, 0.1667, 0.4823], ["N", 0.3333, 0.5, 0.4823], ["N", 0.5, 0.8333, 0.4823], ["N", 0.5, 0.3333, 0.4823], ["N", 0.6667, 0.6667, 0.4823], ["N", 0.8333, 1.0, 0.4823], ["N", 0.6667, 0.1667, 0.4823], ["N", 0.8333, 0.5, 0.4823], ["N", 0.0, 0.8333, 0.4823], ["N", 1.0, 0.3333, 0.4823], ["Ga", 0.1667, 0.6667, 0.4398], ["Ga", 0.3333, 1.0, 0.4398], ["Ga", 0.1667, 0.1667, 0.4398], ["Ga", 0.3333, 0.5, 0.4398], ["Ga", 0.5, 0.8333, 0.4398], ["Ga", 0.5, 0.3333, 0.4398], ["Ga", 0.6667, 0.6667, 0.4398], ["Ga", 0.8333, 1.0, 0.4398], ["Ga", 0.6667, 0.1667, 0.4398], ["Ga", 0.8333, 0.5, 0.4398], ["Ga", 0.0, 0.8333, 0.4398], ["Ga", 1.0, 0.3333, 0.4398], ["N", 0.0, 0.5, 0.4259], ["N", 0.1667, 0.8333, 0.4259], ["N", 0.0, 0.0, 0.4259], ["N", 0.1667, 0.3333, 0.4259], ["N", 0.3333, 0.6667, 0.4259], ["N", 0.3333, 0.1667, 0.4259], ["N", 0.5, 0.5, 0.4259], ["N", 0.6667, 0.8333, 0.4259], ["N", 0.5, 0.0, 0.4259], ["N", 0.6667, 0.3333, 0.4259], ["N", 0.8333, 0.6667, 0.4259], ["N", 0.8333, 0.1667, 0.4259], ["Ga", 0.0, 0.5, 0.3834], ["Ga", 0.1667, 0.8333, 0.3834], ["Ga", 0.0, 0.0, 0.3834], ["Ga", 0.1667, 0.3333, 0.3834], ["Ga", 0.3333, 0.6667, 0.3834], ["Ga", 0.3333, 0.1667, 0.3834], ["Ga", 0.5, 0.5, 0.3834], ["Ga", 0.6667, 0.8333, 0.3834], ["Ga", 0.5, 0.0, 0.3834], ["Ga", 0.6667, 0.3333, 0.3834], ["Ga", 0.8333, 0.6667, 0.3834], ["Ga", 0.8333, 0.1667, 0.3834], ["N", 0.1667, 0.6667, 0.3695], ["N", 0.3333, 1.0, 0.3695], ["N", 0.1667, 0.1667, 0.3695], ["N", 0.3333, 0.5, 0.3695], ["N", 0.5, 0.8333, 0.3695], ["N", 0.5, 0.3333, 0.3695], ["N", 0.6667, 0.6667, 0.3695], ["N", 0.8333, 1.0, 0.3695], ["N", 0.6667, 0.1667, 0.3695], ["N", 0.8333, 0.5, 0.3695], ["N", 0.0, 0.8333, 0.3695], ["N", 1.0, 0.3333, 0.3695], ["H", 0.3333, 1.0, 0.3474], ["H", 0.1667, 0.1667, 0.3474], ["H", 0.3333, 0.5, 0.3474], ["H", 0.5, 0.8333, 0.3474], ["H", 0.6667, 0.6667, 0.3474], ["H", 0.6667, 0.1667, 0.3474], ["H", 0.8333, 0.5, 0.3474], ["H", 0.0, 0.8333, 0.3474], ["H", 1.0, 0.3333, 0.3474], ["Ga", 0.0037, 0.5041, 0.0001], ["Ga", 0.1672, 0.8353, 0.0003], ["Ga", 0.9974, 0.0064, 0.0019], ["Ga", 0.165, 0.3349, 0.9984], ["Ga", 0.3348, 0.669, 0.9997], ["Ga", 0.3295, 0.1698, 0.003], ["Ga", 0.4988, 0.498, 0.9993], ["Ga", 0.6678, 0.8354, 0.9982], ["Ga", 0.5011, 0.0043, 0.9979], ["Ga", 0.663, 0.331, 0.9999], ["Ga", 0.8318, 0.6678, 0.0075], ["Ga", 0.832, 0.1702, 0.9988], ["N", 0.1698, 0.672, 0.0142], ["N", 0.3345, 0.0019, 0.0136], ["N", 0.1627, 0.1713, 0.0154], ["N", 0.333, 0.5006, 0.0133], ["N", 0.5012, 0.8367, 0.0123], ["N", 0.5, 0.3346, 0.0147], ["N", 0.6644, 0.6676, 0.0141], ["N", 0.8291, 0.0023, 0.0137], ["N", 0.666, 0.1671, 0.014], ["N", 0.8332, 0.5001, 0.0132], ["N", 0.9992, 0.8364, 0.0143], ["N", 0.9986, 0.3346, 0.0133], ["Ga", 0.1677, 0.6675, 0.0564], ["Ga", 0.3346, 0.0002, 0.0562], ["Ga", 0.1663, 0.1683, 0.0571], ["Ga", 0.3328, 0.4995, 0.0558], ["Ga", 0.5002, 0.8342, 0.0554], ["Ga", 0.5006, 0.334, 0.0566], ["Ga", 0.6642, 0.6669, 0.057], ["Ga", 0.8321, 0.0005, 0.0561], ["Ga", 0.6666, 0.166, 0.056], ["Ga", 0.8333, 0.4979, 0.0569], ["Ga", 0.0018, 0.8353, 0.0573], ["Ga", 0.0, 0.3326, 0.0558], ["N", 0.0, 0.5, 0.0703], ["N", 0.1667, 0.8333, 0.0703], ["N", 0.0, 0.0, 0.0703], ["N", 0.1667, 0.3333, 0.0703], ["N", 0.3333, 0.6667, 0.0703], ["N", 0.3333, 0.1667, 0.0703], ["N", 0.5, 0.5, 0.0703], ["N", 0.6667, 0.8333, 0.0703], ["N", 0.5, 0.0, 0.0703], ["N", 0.6667, 0.3333, 0.0703], ["N", 0.8333, 0.6667, 0.0703], ["N", 0.8333, 0.1667, 0.0703], ["Ga", 0.0, 0.5, 0.1127], ["Ga", 0.1667, 0.8333, 0.1127], ["Ga", 0.0, 0.0, 0.1127], ["Ga", 0.1667, 0.3333, 0.1127], ["Ga", 0.3333, 0.6667, 0.1127], ["Ga", 0.3333, 0.1667, 0.1127], ["Ga", 0.5, 0.5, 0.1127], ["Ga", 0.6667, 0.8333, 0.1127], ["Ga", 0.5, 0.0, 0.1127], ["Ga", 0.6667, 0.3333, 0.1127], ["Ga", 0.8333, 0.6667, 0.1127], ["Ga", 0.8333, 0.1667, 0.1127], ["N", 0.1667, 0.6667, 0.1266], ["N", 0.3333, 1.0, 0.1266], ["N", 0.1667, 0.1667, 0.1266], ["N", 0.3333, 0.5, 0.1266], ["N", 0.5, 0.8333, 0.1266], ["N", 0.5, 0.3333, 0.1266], ["N", 0.6667, 0.6667, 0.1266], ["N", 0.8333, 1.0, 0.1266], ["N", 0.6667, 0.1667, 0.1266], ["N", 0.8333, 0.5, 0.1266], ["N", 0.0, 0.8333, 0.1266], ["N", 1.0, 0.3333, 0.1266], ["Ga", 0.1667, 0.6667, 0.1691], ["Ga", 0.3333, 1.0, 0.1691], ["Ga", 0.1667, 0.1667, 0.1691], ["Ga", 0.3333, 0.5, 0.1691], ["Ga", 0.5, 0.8333, 0.1691], ["Ga", 0.5, 0.3333, 0.1691], ["Ga", 0.6667, 0.6667, 0.1691], ["Ga", 0.8333, 1.0, 0.1691], ["Ga", 0.6667, 0.1667, 0.1691], ["Ga", 0.8333, 0.5, 0.1691], ["Ga", 0.0, 0.8333, 0.1691], ["Ga", 1.0, 0.3333, 0.1691], ["N", 0.0, 0.5, 0.183], ["N", 0.1667, 0.8333, 0.183], ["N", 0.0, 0.0, 0.183], ["N", 0.1667, 0.3333, 0.183], ["N", 0.3333, 0.6667, 0.183], ["N", 0.3333, 0.1667, 0.183], ["N", 0.5, 0.5, 0.183], ["N", 0.6667, 0.8333, 0.183], ["N", 0.5, 0.0, 0.183], ["N", 0.6667, 0.3333, 0.183], ["N", 0.8333, 0.6667, 0.183], ["N", 0.8333, 0.1667, 0.183], ["Ga", 0.0, 0.5, 0.2254], ["Ga", 0.1667, 0.8333, 0.2254], ["Ga", 0.0, 0.0, 0.2254], ["Ga", 0.1667, 0.3333, 0.2254], ["Ga", 0.3333, 0.6667, 0.2254], ["Ga", 0.3333, 0.1667, 0.2254], ["Ga", 0.5, 0.5, 0.2254], ["Ga", 0.6667, 0.8333, 0.2254], ["Ga", 0.5, 0.0, 0.2254], ["Ga", 0.6667, 0.3333, 0.2254], ["Ga", 0.8333, 0.6667, 0.2254], ["Ga", 0.8333, 0.1667, 0.2254], ["N", 0.1667, 0.6667, 0.2393], ["N", 0.3333, 1.0, 0.2393], ["N", 0.1667, 0.1667, 0.2393], ["N", 0.3333, 0.5, 0.2393], ["N", 0.5, 0.8333, 0.2393], ["N", 0.5, 0.3333, 0.2393], ["N", 0.6667, 0.6667, 0.2393], ["N", 0.8333, 1.0, 0.2393], ["N", 0.6667, 0.1667, 0.2393], ["N", 0.8333, 0.5, 0.2393], ["N", 0.0, 0.8333, 0.2393], ["N", 1.0, 0.3333, 0.2393], ["H", 0.3333, 1.0, 0.2615], ["H", 0.1667, 0.1667, 0.2615], ["H", 0.3333, 0.5, 0.2615], ["H", 0.5, 0.8333, 0.2615], ["H", 0.6667, 0.6667, 0.2615], ["H", 0.6667, 0.1667, 0.2615], ["H", 0.8333, 0.5, 0.2615], ["H", 0.0, 0.8333, 0.2615], ["H", 1.0, 0.3333, 0.2615], ["O", 0.1419, 0.5408, 0.7232], ["Ho", 0.7669, 0.7603, 0.8084], ["O", 0.7061, 0.0628, 0.9069], ["O", 0.6808, 0.8231, 0.9589], ["O", 0.1904, 0.17, 0.864], ["O", 0.5128, 0.4839, 0.6482], ["Ho", 0.8115, 0.4615, 0.7999], ["O", 0.4567, 0.092, 0.7275], ["O", 0.004, 0.0234, 0.9621], ["O", 0.0597, 0.5229, 0.9058], ["Ho", 0.4336, 0.762, 0.8007], ["O", 0.8683, 0.6861, 0.6497], ["O", 0.1516, 0.8691, 0.7561], ["Ho", 0.2667, 0.1027, 0.7391], ["O", 0.5906, 0.5588, 0.8392], ["O", 0.3039, 0.0883, 0.9148], ["O", 0.0916, 0.3063, 0.7599], ["O", 0.3229, 0.4261, 0.6995], ["O", 0.9175, 0.6858, 0.7981], ["Ho", 0.599, 0.0214, 0.7399], ["Ta", 0.361, 0.3382, 0.6684], ["O", 0.1994, 0.6604, 0.7879], ["Ta", 0.1659, 0.1509, 0.8238], ["Ho", 0.2435, 0.7507, 0.7384], ["Ho", 0.3807, 0.0412, 0.6772], ["O", 0.6588, 0.8229, 0.6488], ["O", 0.8749, 0.8972, 0.7691], ["Ho", 0.6466, 0.4219, 0.8677], ["O", 0.65, 0.3102, 0.9606], ["O", 0.0431, 0.5328, 0.9617], ["O", 0.0498, 0.094, 0.7237], ["O", 0.3118, 0.5451, 0.9078], ["O", 0.9998, 0.9847, 0.6511], ["Ta", 0.1555, 0.0085, 0.942], ["O", 0.012, 0.7002, 0.7053], ["O", 0.511, 0.4632, 0.898], ["O", 0.4656, 0.8105, 0.7538], ["O", 0.1413, 0.7548, 0.8589], ["Ho", 0.1932, 0.9771, 0.8741], ["O", 0.6162, 0.1496, 0.7841], ["O", 0.6109, 0.3336, 0.8239], ["O", 0.661, 0.5573, 0.7165], ["O", 0.0235, 0.9405, 0.9109], ["O", 0.6903, 0.3174, 0.6483], ["Ho", 0.6082, 0.3446, 0.729], ["Ho", 0.6001, 0.9121, 0.8651], ["O", 0.8713, 0.8346, 0.6987], ["Ho", 0.8269, 0.9662, 0.9272], ["O", 0.2787, 0.3632, 0.8241], ["Ho", 0.3752, 0.5127, 0.8628], ["Ho", 0.1558, 0.4404, 0.7982], ["O", 0.7498, 0.2829, 0.7061], ["O", 0.3858, 0.5536, 0.7834], ["O", 0.4065, 0.053, 0.8587], ["Ta", 0.6654, 0.1625, 0.9353], ["Ta", 0.4929, 0.1153, 0.8221], ["O", 0.0851, 0.9512, 0.8307], ["Ho", 0.4725, 0.3074, 0.9327], ["Ho", 0.1795, 0.4943, 0.68], ["O", 0.3768, 0.8471, 0.6977], ["Ho", 0.473, 0.4141, 0.8001], ["O", 0.9782, 0.2901, 0.6933], ["Ho", 0.9034, 0.0499, 0.6848], ["Ho", 0.7868, 0.1323, 0.8055], ["O", 0.181, 0.9816, 0.6971], ["Ho", 0.6865, 0.6636, 0.6757], ["Ta", 0.0295, 0.8282, 0.6771], ["O", 0.3376, 0.6574, 0.959], ["O", 0.6741, 0.8943, 0.8192], ["O", 0.8686, 0.498, 0.8544], ["O", 0.3514, 0.6698, 0.6509], ["O", 0.5036, 0.9778, 0.6482], ["O", 0.6562, 0.6083, 0.7751], ["O", 0.3822, 0.9328, 0.8058], ["O", 0.297, 0.1754, 0.9643], ["O", 0.5123, 0.4928, 0.9601], ["Ho", 0.4738, 0.5613, 0.7395], ["O", 0.3314, 0.1723, 0.6458], ["O", 0.1562, 0.8605, 0.9608], ["Ta", 0.8322, 0.3027, 0.6687], ["O", 0.9979, 0.1517, 0.8109], ["O", 0.8192, 0.4728, 0.7522], ["O", 0.6745, 0.9832, 0.6964], ["O", 0.9887, 0.4659, 0.6511], ["Ta", 0.5155, 0.8346, 0.6751], ["Ta", 0.9939, 0.0991, 0.7613], ["O", 0.1582, 0.3589, 0.9579], ["O", 0.1583, 0.1095, 0.7782], ["O", 0.3537, 0.1745, 0.8129], ["O", 0.4273, 0.7191, 0.8498], ["O", 0.5175, 0.0247, 0.9571], ["O", 0.1982, 0.3337, 0.6489], ["O", 0.9271, 0.3617, 0.795], ["O", 0.141, 0.4857, 0.8474], ["O", 0.6532, 0.1137, 0.8415], ["O", 0.5235, 0.6976, 0.6986], ["Ho", 0.9442, 0.3626, 0.7396], ["O", 0.6693, 0.8073, 0.8979], ["Ta", 0.0541, 0.5662, 0.8669], ["Ta", 0.1761, 0.5155, 0.9387], ["Ho", 0.8702, 0.7044, 0.7439], ["O", 0.8179, 0.1712, 0.9582], ["O", 0.6258, 0.2692, 0.9067], ["O", 0.4372, 0.3401, 0.7538], ["O", 0.1739, 0.8463, 0.6496], ["Ho", 0.5231, 0.6474, 0.9289], ["Ho", 0.1449, 0.8235, 0.8025], ["O", 0.827, 0.1527, 0.6478], ["O", 0.4309, 0.26, 0.6952], ["O", 0.8231, 0.1184, 0.7557]]}, "structure_after_r2scan": {"lattice_angstrom": [[9.567, 5.524, 0.0], [-9.567, 5.524, 0.0], [0.0, 0.0, 46.081]], "sites_fractional": [["Ga", 0.0003, 0.4981, 0.6098], ["Ga", 0.169, 0.8342, 0.6102], ["Ga", 0.002, 0.9977, 0.6114], ["Ga", 0.1688, 0.3306, 0.6085], ["Ga", 0.3369, 0.6672, 0.6112], ["Ga", 0.3316, 0.164, 0.6063], ["Ga", 0.5036, 0.4998, 0.6068], ["Ga", 0.6674, 0.8328, 0.609], ["Ga", 0.5021, 0.9971, 0.6086], ["Ga", 0.6678, 0.3307, 0.6082], ["Ga", 0.8422, 0.6699, 0.6104], ["Ga", 0.8324, 0.1617, 0.6072], ["N", 0.1679, 0.665, 0.5968], ["N", 0.3354, 0.9981, 0.5949], ["N", 0.1637, 0.1635, 0.5944], ["N", 0.3356, 0.5005, 0.5952], ["N", 0.5005, 0.8302, 0.5947], ["N", 0.5025, 0.3323, 0.5943], ["N", 0.6722, 0.6669, 0.5958], ["N", 0.8356, 0.997, 0.5953], ["N", 0.667, 0.1639, 0.5942], ["N", 0.8358, 0.5005, 0.5957], ["N", 0.0042, 0.8348, 0.5951], ["N", 0.0017, 0.3322, 0.5955], ["Ga", 0.1671, 0.6668, 0.5536], ["Ga", 0.3334, 0.999, 0.5526], ["Ga", 0.1651, 0.1657, 0.5525], ["Ga", 0.3334, 0.5007, 0.5528], ["Ga", 0.4998, 0.8326, 0.5528], ["Ga", 0.5006, 0.3332, 0.5521], ["Ga", 0.6684, 0.6674, 0.5529], ["Ga", 0.8342, 0.9992, 0.5529], ["Ga", 0.6662, 0.1659, 0.5523], ["Ga", 0.8341, 0.5008, 0.5531], ["Ga", 0.0007, 0.8341, 0.5531], ["Ga", 0.0005, 0.3336, 0.5528], ["N", 0.0, 0.5, 0.5386], ["N", 0.1667, 0.8333, 0.5386], ["N", 0.0, 0.0, 0.5386], ["N", 0.1667, 0.3333, 0.5386], ["N", 0.3333, 0.6667, 0.5386], ["N", 0.3333, 0.1667, 0.5386], ["N", 0.5, 0.5, 0.5386], ["N", 0.6667, 0.8333, 0.5386], ["N", 0.5, 0.0, 0.5386], ["N", 0.6667, 0.3333, 0.5386], ["N", 0.8333, 0.6667, 0.5386], ["N", 0.8333, 0.1667, 0.5386], ["Ga", 0.0, 0.5, 0.4962], ["Ga", 0.1667, 0.8333, 0.4962], ["Ga", 0.0, 0.0, 0.4962], ["Ga", 0.1667, 0.3333, 0.4962], ["Ga", 0.3333, 0.6667, 0.4962], ["Ga", 0.3333, 0.1667, 0.4962], ["Ga", 0.5, 0.5, 0.4962], ["Ga", 0.6667, 0.8333, 0.4962], ["Ga", 0.5, 0.0, 0.4962], ["Ga", 0.6667, 0.3333, 0.4962], ["Ga", 0.8333, 0.6667, 0.4962], ["Ga", 0.8333, 0.1667, 0.4962], ["N", 0.1667, 0.6667, 0.4823], ["N", 0.3333, 1.0, 0.4823], ["N", 0.1667, 0.1667, 0.4823], ["N", 0.3333, 0.5, 0.4823], ["N", 0.5, 0.8333, 0.4823], ["N", 0.5, 0.3333, 0.4823], ["N", 0.6667, 0.6667, 0.4823], ["N", 0.8333, 1.0, 0.4823], ["N", 0.6667, 0.1667, 0.4823], ["N", 0.8333, 0.5, 0.4823], ["N", 0.0, 0.8333, 0.4823], ["N", 1.0, 0.3333, 0.4823], ["Ga", 0.1667, 0.6667, 0.4398], ["Ga", 0.3333, 1.0, 0.4398], ["Ga", 0.1667, 0.1667, 0.4398], ["Ga", 0.3333, 0.5, 0.4398], ["Ga", 0.5, 0.8333, 0.4398], ["Ga", 0.5, 0.3333, 0.4398], ["Ga", 0.6667, 0.6667, 0.4398], ["Ga", 0.8333, 1.0, 0.4398], ["Ga", 0.6667, 0.1667, 0.4398], ["Ga", 0.8333, 0.5, 0.4398], ["Ga", 0.0, 0.8333, 0.4398], ["Ga", 1.0, 0.3333, 0.4398], ["N", 0.0, 0.5, 0.4259], ["N", 0.1667, 0.8333, 0.4259], ["N", 0.0, 0.0, 0.4259], ["N", 0.1667, 0.3333, 0.4259], ["N", 0.3333, 0.6667, 0.4259], ["N", 0.3333, 0.1667, 0.4259], ["N", 0.5, 0.5, 0.4259], ["N", 0.6667, 0.8333, 0.4259], ["N", 0.5, 0.0, 0.4259], ["N", 0.6667, 0.3333, 0.4259], ["N", 0.8333, 0.6667, 0.4259], ["N", 0.8333, 0.1667, 0.4259], ["Ga", 0.0, 0.5, 0.3834], ["Ga", 0.1667, 0.8333, 0.3834], ["Ga", 0.0, 0.0, 0.3834], ["Ga", 0.1667, 0.3333, 0.3834], ["Ga", 0.3333, 0.6667, 0.3834], ["Ga", 0.3333, 0.1667, 0.3834], ["Ga", 0.5, 0.5, 0.3834], ["Ga", 0.6667, 0.8333, 0.3834], ["Ga", 0.5, 0.0, 0.3834], ["Ga", 0.6667, 0.3333, 0.3834], ["Ga", 0.8333, 0.6667, 0.3834], ["Ga", 0.8333, 0.1667, 0.3834], ["N", 0.1667, 0.6667, 0.3695], ["N", 0.3333, 1.0, 0.3695], ["N", 0.1667, 0.1667, 0.3695], ["N", 0.3333, 0.5, 0.3695], ["N", 0.5, 0.8333, 0.3695], ["N", 0.5, 0.3333, 0.3695], ["N", 0.6667, 0.6667, 0.3695], ["N", 0.8333, 1.0, 0.3695], ["N", 0.6667, 0.1667, 0.3695], ["N", 0.8333, 0.5, 0.3695], ["N", 0.0, 0.8333, 0.3695], ["N", 1.0, 0.3333, 0.3695], ["H", 0.3333, 1.0, 0.3474], ["H", 0.1667, 0.1667, 0.3474], ["H", 0.3333, 0.5, 0.3474], ["H", 0.5, 0.8333, 0.3474], ["H", 0.6667, 0.6667, 0.3474], ["H", 0.6667, 0.1667, 0.3474], ["H", 0.8333, 0.5, 0.3474], ["H", 0.0, 0.8333, 0.3474], ["H", 1.0, 0.3333, 0.3474], ["Ga", 0.0033, 0.5035, 0.9996], ["Ga", 0.1661, 0.8348, 0.9996], ["Ga", 0.9962, 0.0057, 0.0015], ["Ga", 0.164, 0.3343, 0.998], ["Ga", 0.3337, 0.6678, 0.9989], ["Ga", 0.328, 0.1685, 0.0026], ["Ga", 0.4981, 0.4971, 0.9988], ["Ga", 0.6665, 0.8335, 0.9975], ["Ga", 0.4995, 0.0028, 0.9978], ["Ga", 0.662, 0.3297, 0.9996], ["Ga", 0.8311, 0.6674, 0.0069], ["Ga", 0.8306, 0.1689, 0.9985], ["N", 0.1693, 0.6717, 0.0139], ["N", 0.3331, 0.0009, 0.0135], ["N", 0.1616, 0.1707, 0.0153], ["N", 0.3321, 0.4998, 0.013], ["N", 0.5003, 0.8355, 0.012], ["N", 0.4989, 0.3334, 0.0146], ["N", 0.6635, 0.6665, 0.014], ["N", 0.8278, 0.001, 0.0135], ["N", 0.6648, 0.1656, 0.014], ["N", 0.8326, 0.4995, 0.0131], ["N", 0.9987, 0.8362, 0.0141], ["N", 0.9976, 0.3337, 0.0132], ["Ga", 0.1678, 0.6676, 0.056], ["Ga", 0.3344, 0.0001, 0.0559], ["Ga", 0.1661, 0.1684, 0.0568], ["Ga", 0.3326, 0.4994, 0.0555], ["Ga", 0.5, 0.834, 0.0551], ["Ga", 0.5003, 0.3338, 0.0564], ["Ga", 0.6641, 0.6668, 0.0567], ["Ga", 0.8317, 0.0004, 0.0558], ["Ga", 0.6664, 0.1657, 0.0559], ["Ga", 0.8333, 0.4979, 0.0566], ["Ga", 0.0017, 0.8353, 0.057], ["Ga", 0.9998, 0.3324, 0.0556], ["N", 0.0, 0.5, 0.0703], ["N", 0.1667, 0.8333, 0.0703], ["N", 0.0, 0.0, 0.0703], ["N", 0.1667, 0.3333, 0.0703], ["N", 0.3333, 0.6667, 0.0703], ["N", 0.3333, 0.1667, 0.0703], ["N", 0.5, 0.5, 0.0703], ["N", 0.6667, 0.8333, 0.0703], ["N", 0.5, 0.0, 0.0703], ["N", 0.6667, 0.3333, 0.0703], ["N", 0.8333, 0.6667, 0.0703], ["N", 0.8333, 0.1667, 0.0703], ["Ga", 0.0, 0.5, 0.1127], ["Ga", 0.1667, 0.8333, 0.1127], ["Ga", 0.0, 0.0, 0.1127], ["Ga", 0.1667, 0.3333, 0.1127], ["Ga", 0.3333, 0.6667, 0.1127], ["Ga", 0.3333, 0.1667, 0.1127], ["Ga", 0.5, 0.5, 0.1127], ["Ga", 0.6667, 0.8333, 0.1127], ["Ga", 0.5, 0.0, 0.1127], ["Ga", 0.6667, 0.3333, 0.1127], ["Ga", 0.8333, 0.6667, 0.1127], ["Ga", 0.8333, 0.1667, 0.1127], ["N", 0.1667, 0.6667, 0.1266], ["N", 0.3333, 1.0, 0.1266], ["N", 0.1667, 0.1667, 0.1266], ["N", 0.3333, 0.5, 0.1266], ["N", 0.5, 0.8333, 0.1266], ["N", 0.5, 0.3333, 0.1266], ["N", 0.6667, 0.6667, 0.1266], ["N", 0.8333, 1.0, 0.1266], ["N", 0.6667, 0.1667, 0.1266], ["N", 0.8333, 0.5, 0.1266], ["N", 0.0, 0.8333, 0.1266], ["N", 1.0, 0.3333, 0.1266], ["Ga", 0.1667, 0.6667, 0.1691], ["Ga", 0.3333, 1.0, 0.1691], ["Ga", 0.1667, 0.1667, 0.1691], ["Ga", 0.3333, 0.5, 0.1691], ["Ga", 0.5, 0.8333, 0.1691], ["Ga", 0.5, 0.3333, 0.1691], ["Ga", 0.6667, 0.6667, 0.1691], ["Ga", 0.8333, 1.0, 0.1691], ["Ga", 0.6667, 0.1667, 0.1691], ["Ga", 0.8333, 0.5, 0.1691], ["Ga", 0.0, 0.8333, 0.1691], ["Ga", 1.0, 0.3333, 0.1691], ["N", 0.0, 0.5, 0.183], ["N", 0.1667, 0.8333, 0.183], ["N", 0.0, 0.0, 0.183], ["N", 0.1667, 0.3333, 0.183], ["N", 0.3333, 0.6667, 0.183], ["N", 0.3333, 0.1667, 0.183], ["N", 0.5, 0.5, 0.183], ["N", 0.6667, 0.8333, 0.183], ["N", 0.5, 0.0, 0.183], ["N", 0.6667, 0.3333, 0.183], ["N", 0.8333, 0.6667, 0.183], ["N", 0.8333, 0.1667, 0.183], ["Ga", 0.0, 0.5, 0.2254], ["Ga", 0.1667, 0.8333, 0.2254], ["Ga", 0.0, 0.0, 0.2254], ["Ga", 0.1667, 0.3333, 0.2254], ["Ga", 0.3333, 0.6667, 0.2254], ["Ga", 0.3333, 0.1667, 0.2254], ["Ga", 0.5, 0.5, 0.2254], ["Ga", 0.6667, 0.8333, 0.2254], ["Ga", 0.5, 0.0, 0.2254], ["Ga", 0.6667, 0.3333, 0.2254], ["Ga", 0.8333, 0.6667, 0.2254], ["Ga", 0.8333, 0.1667, 0.2254], ["N", 0.1667, 0.6667, 0.2393], ["N", 0.3333, 1.0, 0.2393], ["N", 0.1667, 0.1667, 0.2393], ["N", 0.3333, 0.5, 0.2393], ["N", 0.5, 0.8333, 0.2393], ["N", 0.5, 0.3333, 0.2393], ["N", 0.6667, 0.6667, 0.2393], ["N", 0.8333, 1.0, 0.2393], ["N", 0.6667, 0.1667, 0.2393], ["N", 0.8333, 0.5, 0.2393], ["N", 0.0, 0.8333, 0.2393], ["N", 1.0, 0.3333, 0.2393], ["H", 0.3333, 1.0, 0.2615], ["H", 0.1667, 0.1667, 0.2615], ["H", 0.3333, 0.5, 0.2615], ["H", 0.5, 0.8333, 0.2615], ["H", 0.6667, 0.6667, 0.2615], ["H", 0.6667, 0.1667, 0.2615], ["H", 0.8333, 0.5, 0.2615], ["H", 0.0, 0.8333, 0.2615], ["H", 1.0, 0.3333, 0.2615], ["O", 0.1293, 0.5433, 0.7223], ["Ho", 0.7842, 0.7854, 0.8043], ["O", 0.6993, 0.0544, 0.907], ["O", 0.6765, 0.8155, 0.9583], ["O", 0.1785, 0.171, 0.8621], ["O", 0.5098, 0.4895, 0.6482], ["Ho", 0.8105, 0.4734, 0.7998], ["O", 0.4594, 0.1037, 0.7263], ["O", 0.999, 0.0208, 0.9618], ["O", 0.0557, 0.5174, 0.9052], ["Ho", 0.4305, 0.7611, 0.8006], ["O", 0.8628, 0.6895, 0.6503], ["O", 0.181, 0.8936, 0.7571], ["Ho", 0.2653, 0.107, 0.7391], ["O", 0.5574, 0.5247, 0.8412], ["O", 0.2962, 0.0894, 0.9141], ["O", 0.0824, 0.3125, 0.759], ["O", 0.3188, 0.4272, 0.6995], ["O", 0.9205, 0.6953, 0.794], ["Ho", 0.5892, 0.0196, 0.7397], ["Ta", 0.3583, 0.3418, 0.668], ["O", 0.1949, 0.664, 0.7864], ["Ta", 0.1553, 0.15, 0.8217], ["Ho", 0.2408, 0.7516, 0.7385], ["Ho", 0.3807, 0.0494, 0.6779], ["O", 0.653, 0.8248, 0.649], ["O", 0.8712, 0.9001, 0.7654], ["Ho", 0.6232, 0.3951, 0.8662], ["O", 0.6472, 0.3055, 0.9605], ["O", 0.0411, 0.5309, 0.9613], ["O", 0.0439, 0.1021, 0.7218], ["O", 0.3091, 0.5403, 0.9075], ["O", 0.9948, 0.9882, 0.6513], ["Ta", 0.1501, 0.0062, 0.9416], ["O", 0.0089, 0.7134, 0.7072], ["O", 0.5046, 0.4539, 0.8987], ["O", 0.4584, 0.8101, 0.7539], ["O", 0.1277, 0.7573, 0.861], ["Ho", 0.1857, 0.9844, 0.8733], ["O", 0.5914, 0.1184, 0.7837], ["O", 0.6076, 0.3291, 0.8197], ["O", 0.6566, 0.5631, 0.7167], ["O", 0.0188, 0.9416, 0.9103], ["O", 0.6884, 0.3184, 0.6476], ["Ho", 0.6026, 0.3474, 0.7285], ["Ho", 0.6011, 0.9021, 0.8638], ["O", 0.8636, 0.8388, 0.6981], ["Ho", 0.8202, 0.9598, 0.9269], ["O", 0.2636, 0.3609, 0.8221], ["Ho", 0.3665, 0.5014, 0.8623], ["Ho", 0.1476, 0.4465, 0.7973], ["O", 0.7505, 0.2966, 0.7054], ["O", 0.3763, 0.5533, 0.7827], ["O", 0.4055, 0.0881, 0.8593], ["Ta", 0.6591, 0.1547, 0.9352], ["Ta", 0.4837, 0.1122, 0.8219], ["O", 0.0741, 0.9495, 0.8289], ["Ho", 0.47, 0.3023, 0.9328], ["Ho", 0.1745, 0.4919, 0.6807], ["O", 0.3746, 0.855, 0.6985], ["Ho", 0.4635, 0.4144, 0.7995], ["O", 0.973, 0.2913, 0.6932], ["Ho", 0.8935, 0.0515, 0.6844], ["Ho", 0.7763, 0.134, 0.8048], ["O", 0.1805, 0.9919, 0.6969], ["Ho", 0.6811, 0.6684, 0.6758], ["Ta", 0.0264, 0.8369, 0.6777], ["O", 0.336, 0.6544, 0.9585], ["O", 0.6721, 0.8945, 0.8184], ["O", 0.8527, 0.4967, 0.8545], ["O", 0.3449, 0.6709, 0.6513], ["O", 0.4953, 0.9784, 0.6483], ["O", 0.6504, 0.6159, 0.7762], ["O", 0.3698, 0.9183, 0.8128], ["O", 0.2935, 0.1721, 0.9641], ["O", 0.5115, 0.4888, 0.9598], ["Ho", 0.4692, 0.5633, 0.7396], ["O", 0.3283, 0.1747, 0.6457], ["O", 0.1528, 0.8584, 0.9603], ["Ta", 0.8315, 0.3078, 0.6685], ["O", 0.982, 0.1419, 0.8091], ["O", 0.8071, 0.4729, 0.7524], ["O", 0.6686, 0.9858, 0.6961], ["O", 0.9892, 0.4697, 0.6509], ["Ta", 0.5078, 0.836, 0.6755], ["Ta", 0.9882, 0.1086, 0.7591], ["O", 0.1561, 0.3562, 0.9576], ["O", 0.1496, 0.1169, 0.7764], ["O", 0.3428, 0.17, 0.8101], ["O", 0.4286, 0.7111, 0.8493], ["O", 0.5097, 0.019, 0.957], ["O", 0.1949, 0.3371, 0.6486], ["O", 0.9148, 0.3622, 0.7938], ["O", 0.1265, 0.4947, 0.8452], ["O", 0.6413, 0.1068, 0.8416], ["O", 0.516, 0.6988, 0.6988], ["Ho", 0.9338, 0.3671, 0.7391], ["O", 0.6669, 0.8017, 0.8976], ["Ta", 0.04, 0.5673, 0.8672], ["Ta", 0.174, 0.5125, 0.9381], ["Ho", 0.8538, 0.6997, 0.7424], ["O", 0.8123, 0.1633, 0.9582], ["O", 0.617, 0.2588, 0.907], ["O", 0.4329, 0.3452, 0.7528], ["O", 0.1669, 0.8494, 0.6499], ["Ho", 0.5201, 0.6379, 0.9277], ["Ho", 0.1457, 0.8292, 0.8013], ["O", 0.8244, 0.1549, 0.6477], ["O", 0.4382, 0.2701, 0.6937], ["O", 0.8143, 0.1223, 0.7548]]}, "definitions": "The barrier for holes is the channel's valence edge less the insulator's, and that for electrons is the insulator's conduction edge less the channel's. By our own rule, the glass's valence edge passes over one filled level for every 20 anions, which in oxides usually puts it 0.2 to 0.7 eV under the highest, and with nitrogen can put it further. Its conduction edge passes over up to as many empty levels that are spread over fewer than ten atoms.", "run_times": ["r²SCAN and HSE06 on the channel's crystal in our DFT code (4 atoms): 11 s on 16 vCPUs (Intel Xeon).", "melt, quench and vibrations of the glass with PET-MAD, 6 runs (95 atoms): 1,827 to 1,907 s each on 4 vCPUs (AMD EPYC).", "r²SCAN relaxation of the glass in our DFT code, 6 runs (95 atoms): 103 to 598 s each on 16 vCPUs (AMD EPYC).", "levels of the glass in our DFT code, once with HSE06 and twice with dielectric-dependent PBE0, 6 runs (95 atoms): 207 to 459 s each on 16 vCPUs (AMD EPYC, Intel Xeon).", "melt and quench of the insulator on the channel with PET-MAD, 10 runs (278 atoms): 1,091 to 1,837 s each on 16 vCPUs (AMD EPYC, Intel Xeon).", "r²SCAN relaxation of the stack in our DFT code, 10 runs (368 atoms): 366 to 1,556 s each on 16 vCPUs (AMD EPYC, Intel Xeon)."]}